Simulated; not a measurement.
{"formula": "Ba2MgTe3O12", "space_group": "R-3m", "property": "infrared spectrum", "method": {"name": "r²SCAN, from the harmonic vibrations at Γ and the Born charges", "program": "dft", "known_error": "In our tests of r²SCAN on 200 measured infrared and Raman lines of 41 crystals, half of the frequencies were within 1.6% and nine in ten within 7%, soft ones worst, but no intensity was compared with a measurement."}, "notes": ["By symmetry, the optical modes are 5A1g + 7Eg, seen in Raman spectra alone; 7A2u + 10Eu, seen in infrared spectra alone; and 3A1u + 2A2g, seen in neither.", "Only a few kinds of bond are examined in naming a mode's motion, so it may also stretch others.", "The lines are at their harmonic, transverse frequencies, and a negative one is imaginary. Stability away from Γ wasn't calculated. Intensities are areas, averaged over directions and for a mole of the formula as it's written. A relative one has the largest as 100, and is null where symmetry forbids the line. Brackets give the direction of the field that is absorbed. Only the main shares of the kinetic energy are given.", "The values leave out spin–orbit coupling.", "The remaining notes are on the crystal's structure and ground state.", "The gap in r²SCAN is typically 20 to 30% too narrow, by our tests."], "caution": "Some of these results are doubtful; see the notes after them.", "values": {"infrared_active_lines": 17, "strongest_line_cm-1": null, "as_calculated_for_the_unstable_structure": {"strongest_line_cm-1": 412, "its_intensity_km_per_mol": 3919, "total_intensity_km_per_mol": 12614, "highest_polar_longitudinal_frequency_cm-1": 835, "lines": [{"frequency_cm-1": -28, "symmetry": "Eu (⊥ c)", "relative_intensity": 10, "raman_active": false, "kinetic_energy": "Ba 65%, Te 20%"}, {"frequency_cm-1": 46, "symmetry": "A1g", "relative_intensity": null, "raman_active": true, "kinetic_energy": "Ba 97%"}, {"frequency_cm-1": 55, "symmetry": "A2u (∥ c)", "relative_intensity": 6, "raman_active": false, "kinetic_energy": "Ba 66%, Te 16%, O 16%"}, {"frequency_cm-1": 63, "symmetry": "Eg", "relative_intensity": null, "raman_active": true, "kinetic_energy": "Ba 96%"}, {"frequency_cm-1": 96, "symmetry": "Eg", "relative_intensity": null, "raman_active": true, "kinetic_energy": "O 98%"}, {"frequency_cm-1": 117, "symmetry": "A1u", "relative_intensity": null, "raman_active": false, "kinetic_energy": "Te 71%, O 29%"}, {"frequency_cm-1": 170, "symmetry": "Eu (⊥ c)", "relative_intensity": 0, "raman_active": false, "kinetic_energy": "Te 63%, O 35%"}, {"frequency_cm-1": 177, "symmetry": "Eu (⊥ c)", "relative_intensity": 1, "raman_active": false, "kinetic_energy": "Te 47%, O 43%"}, {"frequency_cm-1": 208, "symmetry": "A1g", "relative_intensity": null, "raman_active": true, "kinetic_energy": "O 97%"}, {"frequency_cm-1": 220, "symmetry": "A2g", "relative_intensity": null, "raman_active": false, "kinetic_energy": "O 100%"}, {"frequency_cm-1": 231, "symmetry": "Eu (⊥ c)", "relative_intensity": 56, "raman_active": false, "kinetic_energy": "O 53%, Te 33%"}, {"frequency_cm-1": 237, "symmetry": "A1u", "relative_intensity": null, "raman_active": false, "kinetic_energy": "O 74%, Te 26%"}, {"frequency_cm-1": 263, "symmetry": "Eg", "relative_intensity": null, "raman_active": true, "kinetic_energy": "O 99%"}, {"frequency_cm-1": 273, "symmetry": "Eu (⊥ c)", "relative_intensity": 0, "raman_active": false, "kinetic_energy": "O 75%"}, {"frequency_cm-1": 273, "symmetry": "A2u (∥ c)", "relative_intensity": 10, "raman_active": false, "kinetic_energy": "Te 49%, Mg 28%, O 23%"}, {"frequency_cm-1": 292, "symmetry": "A2u (∥ c)", "relative_intensity": 0, "raman_active": false, "kinetic_energy": "O 92%"}, {"frequency_cm-1": 329, "symmetry": "Eg", "relative_intensity": null, "raman_active": true, "kinetic_energy": "O 100%"}, {"frequency_cm-1": 342, "symmetry": "Eu (⊥ c)", "relative_intensity": 1, "raman_active": false, "kinetic_energy": "O 84%"}, {"frequency_cm-1": 373, "symmetry": "A2u (∥ c)", "relative_intensity": 7, "raman_active": false, "kinetic_energy": "Mg 52%, Te 36%"}, {"frequency_cm-1": 412, "symmetry": "Eu (⊥ c)", "relative_intensity": 100, "raman_active": false, "kinetic_energy": "Mg 47%, O 35%, Te 18%"}, {"frequency_cm-1": 420, "symmetry": "A1g", "relative_intensity": null, "raman_active": true, "kinetic_energy": "O 100%"}, {"frequency_cm-1": 447, "symmetry": "Eg", "relative_intensity": null, "raman_active": true, "kinetic_energy": "O 100%"}, {"frequency_cm-1": 465, "symmetry": "A2u (∥ c)", "relative_intensity": 6, "raman_active": false, "kinetic_energy": "O 74%, Te 16%"}, {"frequency_cm-1": 481, "symmetry": "A2u (∥ c)", "relative_intensity": 5, "raman_active": false, "kinetic_energy": "O 77%, Te 20%"}, {"frequency_cm-1": 484, "symmetry": "Eu (⊥ c)", "relative_intensity": 0, "raman_active": false, "kinetic_energy": "O 57%, Te 35%"}, {"frequency_cm-1": 498, "symmetry": "A1g", "relative_intensity": null, "raman_active": true, "kinetic_energy": "O 100%"}, {"frequency_cm-1": 646, "symmetry": "A2g", "relative_intensity": null, "raman_active": false, "kinetic_energy": "O 100%", "motion": "stretches Te–O"}, {"frequency_cm-1": 670, "symmetry": "Eg", "relative_intensity": null, "raman_active": true, "kinetic_energy": "O 100%", "motion": "stretches Te–O"}, {"frequency_cm-1": 677, "symmetry": "Eu (⊥ c)", "relative_intensity": 75, "raman_active": false, "kinetic_energy": "O 95%", "motion": "stretches Te–O"}, {"frequency_cm-1": 719, "symmetry": "A1u", "relative_intensity": null, "raman_active": false, "kinetic_energy": "O 97%", "motion": "stretches Te–O"}, {"frequency_cm-1": 769, "symmetry": "A2u (∥ c)", "relative_intensity": 43, "raman_active": false, "kinetic_energy": "O 85%", "motion": "stretches Te–O"}, {"frequency_cm-1": 806, "symmetry": "A1g", "relative_intensity": null, "raman_active": true, "kinetic_energy": "O 100%", "motion": "stretches Te–O"}, {"frequency_cm-1": 808, "symmetry": "Eu (⊥ c)", "relative_intensity": 0, "raman_active": false, "kinetic_energy": "O 88%", "motion": "stretches Te–O"}, {"frequency_cm-1": 814, "symmetry": "Eg", "relative_intensity": null, "raman_active": true, "kinetic_energy": "O 100%", "motion": "stretches Te–O"}]}}, "structure": {"cell": {"a": 7.28, "c": 17.138}, "sites": [["Ba", "6c", 0, 0, 0.3505], ["Mg", "3a", 0, 0, 0], ["Te", "9d", 0.5, 0, 0.5], ["O", "18h", 0.1307, 0.8693, 0.1916], ["O", "18h", 0.1389, 0.8611, 0.9392]], "relaxed_in": "r²SCAN", "starting_structure": "a calculated one from the Alexandria database"}, "ground_state": {"method": "r²SCAN", "program": "dft", "energy_above_hull_meV_per_atom": 55, "magnetic_order": "none"}, "notes_on_the_results": {"notes": ["No line or strength counts as a value, since the structure is unstable.", "The Born charges, as means over directions and each element's atoms, are 2.76 for Ba, 2.36 for Mg, 5.19 for Te and −1.95 for O. A line's dipole needn't follow from the mean Born charges, since their principal values run from 3.85 to 6.62 for Te and from −3.49 to −1.23 for O.", "An imaginary frequency means that in r²SCAN the crystal would distort along that vibration. Moving the atoms along the vibration at 28i cm⁻¹ would lower the space group to Cm or C2, or further, depending on how its components are combined."]}, "run_times": {"this_property": ["r²SCAN DFPT Γ-point phonons, permittivity and Born charges with their ground state (18 atoms, 4×4×4 k-mesh, further k-points of its own for the field's response): 64 s on 16 vCPUs (Intel Xeon)."]}}